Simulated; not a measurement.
{"material": "amorphous Al₆₆Si₃₄ oxynitride with 42% N", "family": "silicate glasses and oxynitrides", "design": {"base": "Al", "second": "Si", "second_percent": 34, "third": null, "third_percent": 0, "fourth": null, "fourth_percent": 0, "nitrogen": 42}, "nominal_atomic_percent": {"Al": 27.73, "N": 24.35, "O": 33.63, "Si": 14.28}, "method": "One cell of this glass, which learned potentials quenched from the melt and DFT then relaxed. One cell's values scatter about the glass's. Springs kept the hot anions from pairing. So fast a quench leaves more disorder than a real glass has, and the composition may really crystallise or unmix. VASP then calculated the cells in r²SCAN+rVV10 at one k-point, without spin. A cell counts as relaxed if no force is over 0.15 eV/Å. A learned potential proposes how the ions follow a strain or a field, and directions in which it slides are pinned. That can leave one cell's modulus a fifth too high. The moduli are Voigt's averages, an upper bound. Neighbours are counted within 1.32 times the cation's usual distance to its three nearest anions, and their means are over the cations. The mean bond length averages each kind of bond's median. The formation energy is from the elements' crystals and molecules, whose runs had their own cutoff and k-meshes, with no correction. The electrons' responses are plain r²SCAN's. The spectrum is of independent electrons on a finer mesh, with the empty bands raised by HSE06's shift. Tauc's line is fitted where α is 30,000 to 200,000 per cm, and no gap is given where it ends well below the cells' lowest transitions. The index is at 633 nm, from ε∞ in a finite field, with that spectrum's dispersion.", "check_against_measurements": {"summary": "Against measurements on dense films and bulk glasses of oxides and oxynitrides, this method's mean error, and its root-mean-square error in a change, were: density 1% low and 5% (45 cases); Young's modulus 18% low and 21% (29 cases); index 1% high and 3% (34 cases); dielectric constant κ 3% low and 37% (76 cases); Tauc gap 13% low and 23% (31 cases, and 1 with no value). Over amorphous materials of all sorts, they were 1% high and 2% for 50 bond lengths, and 1% high and 13% for 53 coordination numbers. No formation energy or thermal conductivity was compared.", "properties": {"density": {"bar": "met", "least_change_taken_as_resolved": "12%"}, "Young's modulus": {"bar": "missed, with an error in a change of 21% (23% among films), against a bar of 11% and 64% for predicting no change", "least_change_taken_as_resolved": "26%"}, "refractive index": {"bar": "missed, with an error in a change of 4.1% among films, against a bar of 3.5% and 19% for predicting no change", "least_change_taken_as_resolved": "7%"}, "dielectric constant κ": {"bar": "missed, with an error in a change of 37% (45% among films), against a bar of 15% and 90% for predicting no change", "least_change_taken_as_resolved": "57%"}, "Tauc gap": {"bar": "missed, with an error in a change of 23%, against a bar of 9% and 39% for predicting no change", "least_change_taken_as_resolved": "26%"}, "mean bond length": {"bar": "missed, with an error in a change of 2.7% among films, against a bar of 2% and 22% for predicting no change", "least_change_taken_as_resolved": "4%"}, "mean coordination number": {"bar": "missed, with an error in a change of 13% (15% among films), against a bar of 10% and 69% for predicting no change", "least_change_taken_as_resolved": "17%"}}}, "atoms_in_the_cell": {"Al": 28, "N": 24, "O": 34, "Si": 14}, "density_g_per_cm3": 3.063, "youngs_modulus_gpa": 188.198, "mean_coordination": 4.286, "mean_bond_length_angstrom": 1.8, "formation_energy_ev_per_atom": -2.29, "static_dielectric_constant": 8.488, "refractive_index": 1.821, "tauc_gap_ev": 4.984, "bulk_modulus_gpa": 124.457, "shear_modulus_gpa": 75.402, "electronic_dielectric_constant": 3.245, "hse06_gap_between_levels_at_gamma_ev": 3.875, "failures": [], "structure_from_the_learned_potential": {"cubic_cell_side_angstrom": 10.34, "positions_angstrom": {"Al": [[2.625, 5.279, 3.06], [9.586, 0.535, 4.137], [0.149, 8.599, 6.362], [8.21, 4.702, 3.566], [6.549, 10.121, 9.089], [8.179, 4.043, 0.385], [10.038, 1.727, 9.78], [7.577, 8.071, 4.538], [0.711, 1.199, 6.739], [2.342, 3.014, 8.511], [2.65, 6.831, 5.686], [9.771, 6.513, 5.012], [1.812, 9.58, 4.034], [4.57, 0.929, 7.325], [3.803, 0.737, 10.168], [2.003, 6.413, 10.283], [3.509, 3.309, 1.511], [3.174, 3.867, 6.137], [5.885, 3.04, 5.338], [5.762, 8.612, 1.378], [10.199, 3.311, 5.495], [7.811, 0.843, 6.418], [2.958, 8.545, 1.309], [0.161, 3.161, 2.318], [1.753, 2.365, 4.09], [7.106, 6.929, 9.28], [0.808, 5.602, 7.677], [8.471, 9.166, 1.381]], "N": [[7.914, 10.31, 4.789], [0.496, 9.534, 8.008], [9.588, 10.25, 10.312], [5.166, 10.278, 3.843], [3.846, 2.588, 7.546], [8.692, 7.858, 9.005], [1.468, 9.223, 2.201], [10.23, 2.226, 3.866], [1.993, 3.553, 2.589], [8.839, 2.996, 9.386], [9.614, 7.623, 1.203], [9.246, 2.006, 6.631], [1.885, 6.56, 1.804], [6.864, 3.469, 3.843], [0.893, 6.903, 6.346], [1.613, 2.678, 5.878], [3.414, 2.706, 10.11], [5.414, 1.174, 9.141], [6.323, 6.412, 7.729], [7.107, 8.788, 2.747], [0.513, 5.977, 9.436], [0.58, 10.106, 5.305], [4.716, 2.154, 2.244], [2.888, 5.271, 4.838]], "O": [[5.812, 8.187, 5.499], [6.201, 1.57, 6.43], [2.25, 8.205, 9.939], [7.145, 1.196, 2.393], [5.175, 4.413, 6.247], [7.486, 3.973, 7.099], [8.196, 5.686, 10.057], [6.012, 6.911, 0.401], [4.251, 2.475, 4.808], [4.008, 10.121, 6.179], [0.326, 1.838, 1.125], [8.89, 7.947, 5.795], [9.969, 4.381, 7.149], [3.821, 7.352, 6.906], [4.243, 4.948, 1.946], [9.57, 10.201, 2.459], [7.993, 6.4, 4.055], [9.702, 4.762, 4.603], [1.812, 0.233, 0.099], [3.214, 10.302, 8.556], [9.112, 4.219, 1.951], [3.133, 8.415, 4.529], [0.957, 1.906, 8.495], [4.288, 9.709, 0.886], [2.286, 4.62, 7.724], [3.663, 5.96, 10.023], [6.686, 3.522, 1.069], [5.745, 8.869, 8.154], [8.068, 10.289, 8.06], [4.344, 7.536, 1.923], [2.655, 0.844, 3.654], [6.98, 9.375, 0.277], [0.309, 7.499, 3.818], [5.697, 4.112, 8.938]], "Si": [[6.13, 4.783, 7.502], [1.877, 9.571, 9.076], [5.363, 7.656, 7.149], [8.857, 3.32, 7.739], [9.306, 9.405, 8.854], [6.368, 2.673, 2.393], [4.233, 1.344, 3.619], [4.786, 2.774, 8.997], [6.85, 10.336, 3.452], [9.517, 6.764, 10.06], [4.609, 6.195, 0.945], [4.535, 9.208, 5.014], [0.609, 7.597, 2.246], [0.478, 0.107, 1.266]]}}, "structure_relaxed_by_dft": {"cubic_cell_side_angstrom": 10.323, "positions_angstrom": {"Al": [[2.628, 5.282, 3.055], [9.57, 0.528, 4.128], [0.152, 8.579, 6.353], [8.185, 4.699, 3.561], [6.549, 10.123, 9.078], [8.153, 4.034, 0.384], [10.016, 1.723, 9.763], [7.57, 8.073, 4.528], [0.711, 1.195, 6.726], [2.335, 3.011, 8.483], [2.644, 6.813, 5.675], [9.739, 6.497, 5.007], [1.808, 9.572, 4.027], [4.546, 0.889, 7.348], [3.799, 0.738, 10.186], [2.031, 6.394, 10.243], [3.49, 3.304, 1.509], [3.178, 3.855, 6.121], [5.868, 3.031, 5.352], [5.758, 8.6, 1.379], [10.17, 3.301, 5.487], [7.79, 0.834, 6.407], [2.958, 8.473, 1.336], [0.148, 3.153, 2.317], [1.748, 2.381, 4.083], [7.114, 6.919, 9.267], [0.812, 5.583, 7.662], [8.459, 9.142, 1.371]], "N": [[7.9, 10.28, 4.778], [0.512, 9.527, 7.991], [9.574, 10.225, 10.297], [5.152, 10.263, 3.832], [3.844, 2.574, 7.532], [8.707, 7.831, 8.975], [1.462, 9.209, 2.196], [10.205, 2.218, 3.857], [1.974, 3.566, 2.581], [8.797, 2.973, 9.372], [9.596, 7.597, 1.199], [9.219, 2.003, 6.617], [1.926, 6.595, 1.789], [6.838, 3.461, 3.846], [0.89, 6.888, 6.342], [1.606, 2.674, 5.871], [3.389, 2.709, 10.093], [5.413, 1.189, 9.162], [6.308, 6.426, 7.717], [7.097, 8.773, 2.736], [0.527, 5.925, 9.435], [0.576, 10.088, 5.303], [4.696, 2.138, 2.224], [2.893, 5.262, 4.827]], "O": [[5.798, 8.183, 5.484], [6.179, 1.55, 6.429], [2.25, 8.183, 9.914], [7.128, 1.203, 2.38], [5.146, 4.415, 6.241], [7.458, 3.976, 7.079], [8.194, 5.662, 10.022], [6.034, 6.893, 0.405], [4.236, 2.478, 4.796], [3.967, 10.121, 6.148], [0.327, 1.836, 1.123], [8.874, 7.936, 5.792], [9.945, 4.373, 7.144], [3.807, 7.358, 6.893], [4.238, 4.93, 1.949], [9.556, 10.175, 2.452], [7.977, 6.395, 4.056], [9.678, 4.748, 4.599], [1.818, 0.232, 0.099], [3.234, 10.286, 8.548], [9.088, 4.217, 1.948], [3.12, 8.395, 4.507], [0.947, 1.907, 8.48], [4.275, 9.666, 0.893], [2.295, 4.619, 7.707], [3.693, 5.956, 10.001], [6.656, 3.542, 1.077], [5.724, 8.924, 8.089], [8.068, 10.266, 8.046], [4.379, 7.503, 1.944], [2.634, 0.853, 3.632], [6.975, 9.342, 0.262], [0.307, 7.461, 3.809], [5.678, 4.118, 8.927]], "Si": [[6.103, 4.793, 7.491], [1.891, 9.553, 9.057], [5.353, 7.668, 7.13], [8.826, 3.31, 7.725], [9.306, 9.384, 8.835], [6.339, 2.677, 2.394], [4.216, 1.346, 3.611], [4.769, 2.772, 8.987], [6.838, 10.32, 3.438], [9.517, 6.736, 10.039], [4.637, 6.17, 0.95], [4.517, 9.194, 4.997], [0.607, 7.583, 2.241], [0.484, 0.106, 1.263]]}}, "run_times": ["melt and quench on the learned potential PET-MAD-S 1.6 (with VASP's single points, to correct its pressure), 6 runs (100 atoms): 5,407 to 8,037 s each on 4 vCPUs (AMD EPYC).", "r²SCAN+rVV10 relaxation in VASP, 6 runs (100 atoms): 181 to 380 s each on 16 vCPUs (AMD EPYC, Intel Xeon).", "r²SCAN response to a field in VASP, 4 runs (100 atoms): 422 to 983 s each on 16 vCPUs (AMD EPYC, Intel Xeon).", "r²SCAN+rVV10 force constants in VASP, 4 runs (100 atoms): 369 to 689 s each on 16 vCPUs (AMD EPYC, Intel Xeon).", "r²SCAN+rVV10 elastic constants in VASP, 6 runs (100 atoms): 587 to 1,002 s each on 16 vCPUs (AMD EPYC, Intel Xeon).", "HSE06 levels in VASP, 4 runs (100 atoms): 99 to 146 s each on 16 vCPUs (AMD EPYC, Intel Xeon).", "r²SCAN optical spectrum in VASP, 4 runs (100 atoms): 317 to 472 s each on 16 vCPUs (AMD EPYC, Intel Xeon)."]}